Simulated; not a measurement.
{"title": "A matched pair for the selective deposition of Ru: RuCp₂, with no inhibitor, on Ru(0001) and on Si₂N₂O", "precursor": "RuCp₂ [bis(cyclopentadienyl)ruthenium]", "co-reactant": "H₂ [hydrogen]", "series": ["Selective deposition: each precursor, with no inhibitor, on two surfaces. The first is bare Ru(0001), and the second is amorphous Si₂N₂O with 1.7 NH₂, 3.4 OH and 3.4 NH per nm²", "Selective deposition: RuCp₂ [bis(cyclopentadienyl)ruthenium], with no inhibitor, on two surfaces. The first is bare Ru(0001), and the second is each member in turn"], "method": "Plane-wave PAW DFT, on periodic slabs. Learned potentials quenched any glass and proposed the poses and paths, and r²SCAN+rVV10 refined the lowest, so it gives the structures, bond lengths and charges. The other functionals' energies are single points on those structures, with hybrids only where the slab has a gap. A lower pose or path may exist, and only a few sorts of first reaction were searched.", "known_errors": "Such calculations failed our test of whether they predict a measured selectivity. A kinetic rule, which we fixed beforehand, turned their energies into a call of growth on one surface, on the other, or with no selectivity. It was right for 22 of 50 published cases (44%), where always saying “no selectivity” is right for 25. Of the 25 selective cases it got 6 and had 3 backwards, and it called 9 of the other 25 selective. Where all the functionals agreed it was right for 19 of 38. On 24 further cases it got 11, as does that same guess. This tests the slabs, the energies and that rule together, and says nothing of any one energy's accuracy. The simpler comparisons of rates that are given here weren't tested themselves, and neither they nor the methods' agreement should be read as a forecast of whether or where a film grows. Each surface is one small, ideal patch, which is taken to stay as it is. A rate is that of the most reactive site that was found, however scarce, so a face with few such sites can seem as reactive as one with many. Steps, grain boundaries, dirt, later reactions, the precursor's decomposition in the gas and the growth of nuclei are left out, so a ratio of first steps' rates isn't a film's selectivity. This method's transition states missed our check against measurements: r²SCAN+rVV10 put 18 of 19, mostly of small molecules on silicon and metals, lower against the gas than experiments do, and was off by 0.38 eV on average (76% of their mean size, or 3.7 decades in a rate at 250 °C), and rev-vdW-DF2 by 0.30 eV (59%). A second check judged r²SCAN+rVV10's mean errors by pass marks that we fixed beforehand. Its measurements are mostly of small molecules, and its desorptions mostly of weakly bound ones, near 200 K. The 55 free-energy barriers to desorption from metals were 22% off, mostly too high, which passes, but is no better than guessing one value for all (rev-vdW-DF2 was 30% off, mostly too low, and misses). Without Au and Ag r²SCAN+rVV10's error is 32%, which would miss. The 31 on bare oxides and graphite were 18% off, which passes (rev-vdW-DF2 was 29% off, and misses). The 20 prefactors of desorption were 1.5 decades off, mostly too high, which only just passes, but is no better than guessing one value for all. The 16 free-energy barriers to a first reaction on metals were 26% off, mostly too low, which misses (rev-vdW-DF2 was 26% off, mostly too low, and misses). The 14 free-energy barriers to a layer's decomposition on metals were 51% off, mostly too high, which misses, and is no better than guessing one value for all (rev-vdW-DF2 was 50% off, and misses). The worst was four times too high, in a perfect layer that left its fragments no free site, and 3 more layers gave no value. The 10 chances that a precursor reacts at a collision were 4.2 decades off, too high in 8, which misses, and is no better than guessing one value for all (rev-vdW-DF2 was 4.0 decades off, too high in 8, and misses). About half of those references are our estimates from the dose that saturates a face, whereas the calculation is for its best site. The 12 chances that H₂ or CH₄ reacts at a collision with a metal were 1.6 decades off, too high in 12, which passes (rev-vdW-DF2 was 1.0 decades off, too high in 10, and passes). The 43 full layers' densities were 27% off, which misses. On metals the outcome was right for 42 of 43 molecules that react on heating, and 18 of 27 that leave whole, which misses. Another 5 of its slowest cases hadn't ended. No rate was checked for a precursor of Mo, Ru or Hf, on a native oxide, or for any precursor on a layer. The Si₂N₂O slab isn't in its lowest form. The values here count from the slab as it was prepared, unless they say otherwise.", "definitions": "Energies are electronic ones, in eV, with no zero-point term. A binding energy, a top and a reaction energy count from the surface and the molecule apart, and are negative where they lie lower. A reaction's top is its highest saddle, or what stands in for one, and its products may lie higher still. Its barrier is that top above the whole molecule's bound state, as it's given. No barrier was searched between that state and the gas or a path's start, so the desorption barrier is taken as the binding's size. A reaction's values are those of the site where its path was followed, and its product may lie lower at another. A table of the fastest reaction's rates takes each method's own fastest at each temperature. A star marks what is bound to the surface, and ·H a molecule or ligand that has taken up a hydrogen.", "rates": {"about": "Rates are by transition-state theory, from each named method's energies on r²SCAN+rVV10's structures, with a value for each temperature. The spread is the range of the methods' logarithms. rev-vdW-DF2 and optB88-vdW are close kin, so their agreement shows little. Gases are ideal, with their translation, rigid rotation, symmetry number and spin. Calculated vibrations are r²SCAN+rVV10's harmonic ones, of the whole molecule and of the surface's light atoms that it engages. A small imaginary one counts as real, and any under 50 cm⁻¹ is raised to that. Estimated vibrations come from a rule of ours, which turns a gas's rigid motions into soft vibrations and is fitted to calculated ones, so their prefactors are only typical ones. On 919 calculated states, most of them outside that fit, it misses the free energy's thermal part by 12% on average (about 13-fold in a rate at 280 °C), and by far more with bulky ligands, so it's shifted to match a like calculated state where there is one. Every site is taken to cover 0.2 nm², to match the calculated one, to ignore its neighbours and to trap each molecule that strikes it while it's empty. Desorption follows from that by detailed balance. “At once” marks a constant over kT/h, about 10¹³ s⁻¹, where this theory fails and no spread is given. A reaction's rate is how fast an unreacted site is converted for good, if that were its only reaction. A product can fall back until its by-product leaves, or until a further step uses it up, which is assumed to take a second. Only the time that a site spends unreacted is counted, so a rate can exceed that step's. An H atom that splits off an arriving molecule on a metal is assumed not to return. The rate includes the wait for a molecule, so it can't exceed the collisions, and methods that all reach that limit may still differ on the barrier. Tunnelling, other conformers and a weakly bound molecule's free gliding are left out, so the spread isn't the whole error. These are single steps on an ideal face, and not rates of growth.", "celsius": [150, 250, 350], "pressures_Pa": {"precursor": 10, "co-reactant": 100}}, "surfaces": {"Ru(0001)": {"is": "bare Ru(0001)", "work_function_eV": {"r²SCAN+rVV10": 5.15}}, "Si₂N₂O": {"is": "amorphous Si₂N₂O with 1.7 NH₂, 3.4 OH and 3.4 NH per nm²", "note": "This is one patch of 1.2 nm² of one glass, whose sites differ from each other and from other patches'. Its top has tetrahedra that share an edge, which may be unusually reactive.", "slab's_band_edges_from_the_vacuum_eV": {"r²SCAN+rVV10": {"highest_filled": -5.58, "lowest_empty": -1.13}, "HSE06-D3(BJ)": {"highest_filled": -6.24, "lowest_empty": -1.03}}}}, "precursor_on_the_clean_surfaces": {"Ru(0001)": {"cell": "1.01 nm², 64 atoms before the gas, 3×3 k-points and 510 eV", "doubts": ["Some of these results are doubtful; see the notes after them."], "whole_molecule": {"held_by": "3 bonds between its Ru and the face's Ru and 6 bonds between its C and the face's Ru", "shortest_distances_Å": {"its Ru to the face's Ru": 2.47, "its C to the face's Ru": 2.13}, "its_most_stretched_bond": "Ru–C, by 111%", "bader_charge_of_the_bound_molecule_e": -0.47, "binding_energy_eV": {"r²SCAN+rVV10": -2.71, "rev-vdW-DF2": -2.33, "optB88-vdW": -2.21, "spread": "0.50 eV (18%)"}, "vibrations": "calculated"}, "fastest_reaction_by_r²SCAN+rVV10_at_250_C": {"equation": "RuCp₂ → C₁₀H₉Ru* + H*, by C–H scission", "doubts": ["Some of these results are doubtful; see the notes after them."], "sort": "scission of one of its C–H bonds", "lengths_at_its_top_Å": {"C–H, parting": 1.55}, "bader_charge_of_the_gas's_atoms_at_its_end_e": -0.76, "vibrations": "calculated", "log10_prefactor_per_second_at_250_C": 12.5, "notes_on_the_results": {"doubts": ["By r²SCAN+rVV10 at 250 °C its H could return within a second, so its rate holds only if that H is carried off."]}}, "log10_rate_of_the_fastest_reaction_per_site_per_second": {"r²SCAN+rVV10": [4.2, 4.2, 4.1], "rev-vdW-DF2": [4.2, 4.2, 4.1], "optB88-vdW": [4.2, 4.2, 4.1], "spread": [0.0, 0.0, 0.0]}, "notes_on_the_results": {"doubts": ["The bound molecule comes within 2.9 Å of its periodic image, so its energy includes that contact.", "The bound molecule has a bond far longer than in the gas (Ru–C, by 111%), so it's only loosely called whole. Its binding, and the barriers that count from it, are those of a molecule that has already opened or partly come apart."]}}, "Si₂N₂O": {"cell": "1.18 nm², 115 atoms before the gas, 1×1 k-points and 540 eV", "whole_molecule": {"held_by": "no bond or hydrogen bond, going by distances", "shortest_distances_Å": {"its Ru to the face's H": 2.84}, "bader_charge_of_the_bound_molecule_e": 0.04, "binding_energy_eV": {"r²SCAN+rVV10": -0.81, "rev-vdW-DF2": -0.68, "optB88-vdW": -0.9, "HSE06-D3(BJ)": -0.85, "ωB97M-V": -0.87, "spread": "0.22 eV (27%)"}, "vibrations": "calculated", "desorption": {"log10_prefactor_per_second_at_250_C": 16.5, "log10_rate_constant_per_second": {"r²SCAN+rVV10": [8.2, 9.8, 10.9], "rev-vdW-DF2": [9.8, 11.1, 12.0], "optB88-vdW": [7.3, 9.1, 10.2], "HSE06-D3(BJ)": [7.8, 9.5, 10.6], "ωB97M-V": [7.6, 9.3, 10.5], "spread": [2.5, 2.0, 1.8]}}}, "fastest_reaction_by_r²SCAN+rVV10_at_250_C": {"equation": "O–H* + RuCp₂ → O–Ru(C₅H₅)* + CpH", "sort": "exchange of its C₅H₅ with the face's O–H", "lengths_at_its_top_Å": {"O–H, parting": 1.52, "H–C, forming": 1.19, "Ru–O, forming": 2.69}, "reaction_energy_with_the_by_product_in_the_gas_eV": {"r²SCAN+rVV10": 2.32, "rev-vdW-DF2": 2.23, "optB88-vdW": 2.0, "HSE06-D3(BJ)": 2.32, "ωB97M-V": 2.37, "spread": "0.37 eV (16%)"}, "desorption_barrier_of_the_by_product_eV": {"r²SCAN+rVV10": 1.75, "rev-vdW-DF2": 1.6, "optB88-vdW": 1.64, "HSE06-D3(BJ)": 1.54, "ωB97M-V": 1.52, "spread": "0.23 eV (13%)"}, "vibrations": "calculated", "log10_prefactor_per_second_at_250_C": 12.4}, "log10_rate_of_the_fastest_reaction_per_site_per_second": {"r²SCAN+rVV10": [-21.5, -16.8, -13.3], "rev-vdW-DF2": [-20.9, -16.0, -12.6], "optB88-vdW": [-18.1, -13.7, -10.8], "HSE06-D3(BJ)": [-22.0, -16.8, -13.6], "ωB97M-V": [-22.6, -17.7, -14.7], "spread": [4.5, 4.0, 3.9]}, "other_reactions": [{"equation": "N–H* + RuCp₂ → N–Ru(C₅H₅)* + CpH", "r²SCAN+rVV10": {"reaction_energy_with_the_by_product_in_the_gas_eV": 2.68}}]}}, "co_reactant_on_the_clean_surface": {"Ru(0001)": {"cell": "1.01 nm², 64 atoms before the gas, 3×3 k-points and 510 eV", "doubts": ["Some of these results are doubtful; see the notes after them."], "whole_molecule": {"held_by": "2 bonds between its H and the face's Ru", "shortest_distances_Å": {"its H to the face's Ru": 1.7}, "its_most_stretched_bond": "H–H, by 28%", "bader_charge_of_the_bound_molecule_e": -0.07, "binding_energy_eV": {"r²SCAN+rVV10": -0.68, "rev-vdW-DF2": -0.51, "optB88-vdW": -0.43, "spread": "0.25 eV (37%)"}, "vibrations": "calculated", "desorption": {"log10_prefactor_per_second_at_250_C": 14.7, "log10_rate_constant_per_second": {"r²SCAN+rVV10": [7.1, 8.5, 9.5], "rev-vdW-DF2": [9.1, 10.2, 10.9], "optB88-vdW": [10.1, 11.0, 11.6], "spread": [3.0, 2.5, 2.1]}}}, "fastest_reaction_by_r²SCAN+rVV10_at_250_C": {"equation": "H₂ → H* + H*", "doubts": ["Some of these results are doubtful; see the notes after them."], "sort": "scission of its H–H bond", "lengths_at_its_top_Å": {"H–H, parting": 1.17}, "bader_charge_of_the_gas's_atoms_at_its_end_e": -0.56, "barrier_eV": {"r²SCAN+rVV10": 0.02, "rev-vdW-DF2": 0.03, "optB88-vdW": 0.04, "spread": "0.02 eV"}, "top_eV": {"r²SCAN+rVV10": -0.66, "rev-vdW-DF2": -0.48, "optB88-vdW": -0.38, "spread": "0.28 eV (42%)"}, "reaction_energy_eV": {"r²SCAN+rVV10": -1.38, "rev-vdW-DF2": -1.17, "optB88-vdW": -1.04, "spread": "0.34 eV (25%)"}, "vibrations": "calculated", "notes_on_the_results": {"doubts": ["By r²SCAN+rVV10 at 250 °C its H could return within a second, so its rate holds only if that H is carried off."]}}, "log10_rate_of_the_fastest_reaction_per_site_per_second": {"r²SCAN+rVV10": [6.3, 6.2, 6.2], "rev-vdW-DF2": [6.3, 6.2, 6.2], "optB88-vdW": [6.3, 6.2, 6.2], "spread": [0.0, 0.0, 0.0]}, "notes_on_the_results": {"doubts": ["The bound molecule has a bond far longer than in the gas (H–H, by 28%), so it's only loosely called whole."]}}}, "comparison": {"about": "These are calculated steps on ideal slabs, and no forecast of whether or where a film grows, even where the methods agree. A rule that we built on such steps called 22 of 50 published cases of selective deposition rightly (44%), where always saying “no selectivity” gets 25. What follows comes from the same states as the rates above. The precursor's uptake is how often an empty site gains it for at least a second. Where the bound molecule stays that long, every collision is assumed to count, less any that a calculated saddle before that state turns back. Otherwise it's the collisions times the chance of its likeliest reaction that leaves its central atom there. It has a range where a product can fall back or carry that atom off, or where the whole molecule, if it ignored its neighbours, would fill most sites but leaves within a second, as the further step that uses that state up takes a second or no time. Where r²SCAN+rVV10 has a by-product leave within that second, its calculated exit is the further step, and gives no range.", "log10_of_the_precursor's_uptake_on_Ru(0001)_over_that_on_Si₂N₂O": {"r²SCAN+rVV10": ["21.8 to 25.7", 21.0, 17.4], "rev-vdW-DF2": ["21.5 to 25.2", 20.1, 16.8], "optB88-vdW": ["18.8 to 22.4", 17.9, 14.9], "spread": [3.3, 3.1, 2.5]}, "at_250_C": "By r²SCAN+rVV10, on Ru(0001) the precursor binds by 2.7 eV and stays, and is assumed to be taken up at every collision, which is an upper limit, as any barrier on its way in is left out. On Ru(0001) its bound state already has a bond far longer than in the gas, and so is partly reacted. On Si₂N₂O the precursor is taken up by reacting (O–H* + RuCp₂ → O–Ru(C₅H₅)* + CpH), at under 10^-10 s⁻¹. Its calculated uptake is at least tenfold faster on Ru(0001) by all 3 methods."}}